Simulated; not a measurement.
{"formula": "Pb3GeO5", "space_group": "P2_1", "property": "large polarons", "method": {"name": "r²SCAN, by Fröhlich's model and Feynman's solution of it, from the band masses, the Born charges and the vibrations at Γ", "program": "dft", "known_error": "In our tests on six simple semiconductors and halides, the electrons' coupling lay within 20% of the value that follows from measurements in five (listed by Devreese, arXiv:cond-mat/0004497) and was half of it in CuCl (whose measured phonon we took from memory), and holes, edges of d or f bands and compounds of Pb, Bi or Po weren't tested."}, "notes": ["Spin–orbit coupling is left out. Where an edge is made of the levels of Pb, other than s levels, it can change that carrier's mass severalfold, and the other values change with the mass.", "Masses are in electron masses, at the polar phonons' energy from each band edge, and α is the Fröhlich coupling. The model leaves out short-range forces, which can trap a carrier whatever its α.", "Here k is in the reciprocal vectors of the cell that is given.", "The remaining notes are on the crystal's structure and ground state.", "The gap in r²SCAN is typically 20 to 30% too narrow, by our tests.", "With spin–orbit coupling a gap in r²SCAN is usually too narrow, so it needn't be nearer the real one than the gap without."], "caution": "The crystal's structure or ground state is in some doubt; see the notes after the results.", "structure": {"cell": {"a": 5.314, "b": 10.552, "c": 5.543, "beta": 93.17}, "sites": [["Pb", "2a", 0.0058, 0, 0.019], ["Pb", "2a", 0.0146, 0.7332, 0.4953], ["Pb", "2a", 0.476, 0.2487, 0.0526], ["Ge", "2a", 0.4758, 0.0082, 0.5536], ["O", "2a", 0.1248, 0.6936, 0.8933], ["O", "2a", 0.2, 0.5434, 0.4029], ["O", "2a", 0.3332, 0.0691, 0.8109], ["O", "2a", 0.3296, 0.0904, 0.3058], ["O", "2a", 0.4265, 0.8446, 0.5323]], "relaxed_in": "r²SCAN", "starting_structure": "a measured one from the Crystallography Open Database"}, "values": {"electron_frohlich_coupling": 2.72, "electron_polaron_binding_meV": 116, "electron_polaron_mass_m_e": 1.4, "hole_frohlich_coupling": 3.72, "hole_polaron_binding_meV": 161, "hole_polaron_mass_m_e": 4.3, "mean_longitudinal_polar_phonon_meV": 41}, "ground_state": {"method": "r²SCAN", "program": "dft", "energy_above_hull_meV_per_atom": 0, "magnetic_order": "none"}, "notes_on_the_results": {"notes": ["ε∞ is 5.01 and ε₀ is 19.1, and 1/ε∞ − 1/ε₀, as a mean over directions, is 0.145. The longitudinal polar modes that screen most lie between 17 and 91 meV. One mean stands for them only roughly.", "Electrons, at the zone-boundary point k = (0.5, 0, −0.5): the conductivity mass is 0.74, and α uses ⟨√m⟩² = 0.92. Summed over the polar modes, α is 2.72, and with a mean phonon of 41 meV the length √(ħ/2mω) is 10.0 Å. The polaron is bound by 116 meV, and its mass is 1.4. With the band's anisotropy, the coupling adds to the polaron's mass, to first order, as α = 3.20 would in a round band. By direction and band, the masses run from about 0.38 to 2.5 or more, so one mass stands for them only roughly.", "Holes, at the zone-boundary point k = (0, 0, 0.5): the conductivity mass is 1.6, and α uses ⟨√m⟩² = 1.8. Summed over the polar modes, α is 3.72, and with a mean phonon of 41 meV the length √(ħ/2mω) is 7.2 Å. The polaron is bound by 161 meV, and its mass is 4.3. With the band's anisotropy, the coupling adds to the polaron's mass, to first order, as α = 4.39 would in a round band. By direction and band, the masses run from about 0.89 to 5.7 or more, so one mass stands for them only roughly.", "Each band within 0.12 eV of an edge is calculated out to 0.4 Å⁻¹ from it, and interpolated smoothly between the calculated directions. The conductivity mass is from the carriers' mean squared speed in those bands, by Boltzmann's weights. Their kT is set to two fifths of the phonons' energy, so that a parabolic band's current would be carried at that energy.", "For the coupling and the range of masses, a band is taken as a parabola in each direction, which understates α and the polaron's mass where it flattens further out. Where it doesn't reach the phonons' energy, the parabola is fitted where it comes nearest to that, and is rough. In the coupling, a split-off band counts by its Boltzmann factor at 300 K, or is left out if it's over 0.04 eV away and flat in some direction. A polaron's mass is the conductivity mass times the factor that Feynman's whole solution gives for the ellipsoid that best fits its band.", "The remaining notes are on the crystal's structure and ground state.", "Learned potentials relaxed some other structures of this formula and put them higher, and DFT didn't calculate them, so one may still be lower."]}, "run_times": {"this_property": ["r²SCAN DFPT Γ-point phonons, permittivity and Born charges with their ground state (18 atoms, 48 k-points, further k-points of its own for the field's response): 83 s on 16 vCPUs (AMD EPYC).", "r²SCAN single point with band energies, 2 runs (18 atoms, 36 k-points, bands at 105 k-points): 17 to 34 s each on 16 vCPUs.", "Together these used 36 vCPU-minutes."]}}